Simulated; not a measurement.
{"formula": "CeSe4Br6", "space_group": "P-1", "property": "electric field gradients and quadrupole couplings", "method": {"name": "r²SCAN+rVV10", "program": "dft", "known_error": "In our tests on 74 crystals, 83 quadrupole couplings of various elements lay typically 10% from the measured ones, and within 25% four times in five, though small ones can be far off."}, "notes": ["The gradients are for atoms at rest. Vzz is the tensor's principal value of largest size. A coupling is the size of eQVzz/h, for the isotope's tabulated quadrupole moment Q (Stone, IAEA, INDC(NDS)-0833, 2021). A site's number counts its element's sites in the structure's order.", "Spin–orbit coupling is left out, which can move the gradients at and beside Ce. In our tests it moved some heavy elements' by next to nothing, and Bi's in Bi₂Se₃ by over half.", "The remaining notes are on the crystal's structure and ground state.", "r²SCAN leaves the 4f electron of trivalent Ce at the Fermi level, which can make an insulator a metal. A partly filled 4f shell has several states in r²SCAN, and a calculation can end in one that is up to 0.1 eV per atom above the lowest."], "caution": "The crystal's structure or ground state is in some doubt; see the notes after the results.", "structure": {"cell": {"a": 6.767, "b": 7.007, "c": 7.704, "alpha": 93, "beta": 99.53, "gamma": 100.06}, "sites": [["Ce", "1a", 0, 0, 0], ["Se", "2i", 0.3025, 0.5413, 0.3613], ["Se", "2i", 0.37, 0.2879, 0.5295], ["Br", "2i", 0.0757, 0.8226, 0.6854], ["Br", "2i", 0.1941, 0.3538, 0.9209], ["Br", "2i", 0.3676, 0.934, 0.1899]], "relaxed_in": "r²SCAN+rVV10", "starting_structure": "a calculated one from the Alexandria database"}, "values": {"sites": {"Ce": {"Vzz_1e21_V_per_m2": -5.83, "asymmetry": 0.49}, "Se1": {"Vzz_1e21_V_per_m2": -33.9, "asymmetry": 0.65}, "Se2": {"Vzz_1e21_V_per_m2": -31.1, "asymmetry": 0.73}, "Br1": {"Vzz_1e21_V_per_m2": -10.3, "asymmetry": 0.6, "Vzz_axis": "at 89° to its shortest bond (to Ce)", "isotope": "79Br", "quadrupole_coupling_size_MHz": 76.8, "highest_NQR_line_MHz": 40.6}, "Br2": {"Vzz_1e21_V_per_m2": -6.92, "asymmetry": 0.48, "Vzz_axis": "at 88° to its shortest bond (to Ce)", "isotope": "79Br", "quadrupole_coupling_size_MHz": 51.7, "highest_NQR_line_MHz": 26.8}, "Br3": {"Vzz_1e21_V_per_m2": 12.1, "asymmetry": 0.42, "Vzz_axis": "at 30° to its shortest bond (to Ce)", "isotope": "79Br", "quadrupole_coupling_size_MHz": 90.0, "highest_NQR_line_MHz": 46.3}}}, "ground_state": {"method": "r²SCAN+rVV10", "program": "dft", "energy_above_hull_meV_per_atom": 14, "magnetic_order": "none"}, "notes_on_the_results": {"notes": ["By Löwdin's projections, Br1's p orbital along the axis of Vzz holds 1.86 electrons, and the two across it 1.75 each on average; Br2's p orbital along the axis of Vzz holds 1.83 electrons, and the two across it 1.75 each on average; Br3's p orbital along the axis of Vzz holds 1.69 electrons, and the two across it 1.82 each on average. These counts move charge from anions to cations, so they compare only between sites with like neighbours, and to about 0.03 electron. In our tests an imbalance of under 0.2 electron followed the gradient poorly.", "The remaining notes are on the crystal's structure and ground state.", "In our tests on crystals of molecules, so narrow a gap in r²SCAN+rVV10 was typically 25 to 40% narrower than HSE06's, which may itself be too narrow.", "Its Ce comes out tetravalent, with no moment, which is doubtful in a compound without N, O, F or Cl: in our tests Ce was trivalent in all 30 such compounds that had a gap and a measured structure, though most of their formulas ask for that. So the real crystal, if it exists, may have moments on Ce, and then a narrower gap or none, whatever the method's usual error."]}, "run_times": {"this_property": ["r²SCAN+rVV10 single point with electric field gradients (11 atoms, 120 k-points): 48 s on 16 vCPUs (Intel Xeon).", "r²SCAN+rVV10 single point (11 atoms, 120 k-points): 56 s on 16 vCPUs (Intel Xeon).", "Together these used 28 vCPU-minutes."]}}